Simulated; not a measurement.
{"series": "AlBr3*, on the clean faces of conductors", "what_changes": "the face", "about": "These values are gathered from the members' own records, and the series may have further members that aren't given here. A pair of members is compared in the methods that have both. The methods disagree on it if two put it in opposite orders, each by more than any stated margin, and it's otherwise too close to tell if one is within that margin. Signs are counted likewise. A percentage is null where the mean size is within the margin. Agreement between methods doesn't show that they're right.", "quantities": [{"quantity": "the energy of AlBr3(g) → AlBr3*, in eV", "methods_and_checks": ["Plane-wave PAW DFT. rev-vdW-DF2 made the structures and vibrations, from starts that learned potentials proposed, and r²SCAN+rVV10, optB88-vdW and RPBE are single points on those structures. optB88-vdW is close kin to rev-vdW-DF2, so their agreement shows little, and RPBE has no dispersion, so it binds large fragments too weakly. A star marks what is adsorbed. Each fragment is alone in its cell on a clean face, where a film that grows is crowded and rough. Energies are electronic, with no zero-point energy unless they say so. Against 9 binding energies of H, O and small molecules on Ru, Rh and Ir, derived from measurements, the mean absolute error was 0.33 eV (29% of the mean size) in rev-vdW-DF2, 0.49 (43%) in r²SCAN+rVV10, 0.33 (29%) in optB88-vdW and 0.29 (25%) in RPBE. In rev-vdW-DF2, all of them were too strong. RPBE's error is mostly that of NH₃ and two alkanes, which it binds too weakly or not at all. In rev-vdW-DF2, 7 differences between them of over 0.2 eV (0.61 on average) were 25% off, and 100% had the right sign. So rev-vdW-DF2 missed our pass mark (0.2 eV and 25%, with differences under 50% off and 85% right in sign). Trends between faces are barely tested. No measured case had a halogen, a precursor or a large ligand, or was on Mo or a compound. In all 26 whole reactions that were checked against tabulated enthalpies (of metal halides, carbonyls and RuO₄), all four methods put the way from the gaseous precursor to the film too far uphill, by a mean 1.6 to 1.9 eV a molecule (47% to 57% of the mean size). Their spread doesn't show this error, and how it's shared among the steps is unknown."], "members": [{"member": "Al₃Sc(111)", "rev-vdW-DF2": -2.04, "r²SCAN+rVV10": -2.09, "optB88-vdW": -2.08, "RPBE": -1.05}, {"member": "Al₃Ta(110)", "rev-vdW-DF2": -2.43, "r²SCAN+rVV10": -2.54, "optB88-vdW": -2.39, "RPBE": -1.48}, {"member": "Al₃Ti(110)", "rev-vdW-DF2": -2.2, "r²SCAN+rVV10": -2.27, "optB88-vdW": -2.18, "RPBE": -1.28}, {"member": "D0₂₃-ZrAl₃(110)", "rev-vdW-DF2": -2.38, "r²SCAN+rVV10": -2.46, "optB88-vdW": -2.33, "RPBE": -1.45}, {"member": "Mo(111)", "note": "In DFT 1 of its 2 starts didn't stay whole, and the lowest of those became AlBr2* + Br*, so this minimum may be a high and short-lived one, whose energy is no guide to how strongly the face binds it.", "rev-vdW-DF2": -4.18, "r²SCAN+rVV10": -4.63, "optB88-vdW": -4.1, "RPBE": -3.06}, {"member": "W(110)", "note": "It has a pose 0.30 eV lower in rev-vdW-DF2 that counts as broken, though its Al–Br distance is only 3.24 Å, so its energy depends on where a bond is taken to end. In DFT 2 of its 3 starts didn't stay whole, and the lowest of those became AlBr2* + Br*, so this minimum may be a high and short-lived one, whose energy is no guide to how strongly the face binds it.", "rev-vdW-DF2": -2.77, "r²SCAN+rVV10": -3.14, "optB88-vdW": -2.7, "RPBE": -1.51}, {"member": "γ-TiAl(110)", "rev-vdW-DF2": -2.12, "r²SCAN+rVV10": -2.23, "optB88-vdW": -2.1, "RPBE": -1.25}], "agreement": {"margin": 0.05, "all methods but RPBE": {"on_each_member's_sign": {"agree": 7, "disagree": 0}, "on_each_pair's_order": {"agree": 18, "disagree": 0, "too_close_to_tell": 3}}, "all methods": {"on_each_member's_sign": {"agree": 7, "disagree": 0}, "on_each_pair's_order": {"agree": 17, "disagree": 0, "too_close_to_tell": 4}}, "r²SCAN+rVV10 against rev-vdW-DF2": {"on_each_member's_sign": {"agree": 7, "disagree": 0}, "on_each_pair's_order": {"agree": 19, "disagree": 0, "too_close_to_tell": 2}, "mean_difference": -0.177, "mean_absolute_difference_as_percent_of_the_mean_size": 6.8, "mean_absolute_difference_in_changes_between_members_as_percent_of_their_mean_size": 23.0}, "optB88-vdW against rev-vdW-DF2": {"on_each_member's_sign": {"agree": 7, "disagree": 0}, "on_each_pair's_order": {"agree": 19, "disagree": 0, "too_close_to_tell": 2}, "mean_difference": 0.0343, "mean_absolute_difference_as_percent_of_the_mean_size": 1.8, "mean_absolute_difference_in_changes_between_members_as_percent_of_their_mean_size": 6.2}, "RPBE against rev-vdW-DF2": {"on_each_member's_sign": {"agree": 7, "disagree": 0}, "on_each_pair's_order": {"agree": 18, "disagree": 0, "too_close_to_tell": 3}, "mean_difference": 1.01, "mean_absolute_difference_as_percent_of_the_mean_size": 38.9, "mean_absolute_difference_in_changes_between_members_as_percent_of_their_mean_size": 20.5}}}]}